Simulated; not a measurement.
{"formula": "BaGeTeO6", "space_group": "P312", "property": "point defect", "of": {"defect": "K on Ba's site"}, "method": {"name": "r²SCAN supercell at one k-point, searched from several starting structures in PBEsol, relaxed in VASP, given its energies by single points in our DFT code, corrected for its size, and set against HSE06's band edges", "program": "VASP 6.6.1 for the supercells' structures, with our DFT code for their energies, our DFT code for the band edges and the permittivity, and pydefect 0.10.1 for the correction", "known_error": "Twenty-four acceptors' levels were 0.26 eV from measured ones on average, and mostly too deep, and localised holes were up to 0.8 eV too deep; formation energies were 0.5 eV off for Schottky and Frenkel pairs, nearly all in halides, and a like calculation of neutral oxygen vacancies was 0.8 eV off. All those tests but the oxygen vacancies' had VASP's energies for the supercells, and not our DFT code's. The cells weren't relaxed again in our DFT code, which would usually change the energies only slightly. A capture's relaxation and emission peak are more sensitive to that."}, "notes": ["Charges from +3 to −1 were calculated, in a supercell of 72 atoms whose images lie 10.2 Å apart. There, at one mean-value k-point, away from Γ, VASP relaxed 17 defect structures with PBEsol, and then, with r²SCAN, the best at each charge that the defect held. A relaxation stops, often at its first step in the second functional, once it is predicted to gain under 4 meV more in the first or 8 meV in the second, and that gain is counted. One that runs out of steps may have up to 50 meV left. The size correction (after Kumagai and Oba) uses a static permittivity of 7.8 to 10.6 by axis.", "The remaining notes are on the crystal's structure and ground state.", "The gap in r²SCAN is typically 20 to 30% too narrow, by our tests."], "caution": "Some of these results are doubtful; see the notes after them.", "values": {"host_band_gap_eV": 5.03, "stable_charges": null, "transition_levels": [{"charges": "+1/0", "above_valence_band_eV": null, "below_conduction_band_eV": null}, {"charges": "0/-1", "above_valence_band_eV": 1.24, "below_conduction_band_eV": 3.79, "kind": "hole localised at the defect"}], "formation_energy_with_fermi_level_at_valence_band_top_eV": {"+1": null, "0": 1.92, "-1": 3.15}, "formation_energy_with_fermi_level_in_mid_gap_eV": 0.64, "growth_for_these_energies": {"favours_the_defect": "most", "chemical_potentials_from_elements_at_0_K_eV": {"K": -2.85, "Ba": -6.6}, "in_equilibrium_with": ["O₂ gas at 1000 K and 1 bar", "solid K₄Ge₉O₂₀ from the Materials Project", "solid K₂Te₄O₉ from the Materials Project", "solid K₂Te₂O₅ from the Materials Project"]}, "unpaired_electrons": {"+1": 0, "0": 1, "-1": 0}, "capture_of_a_carrier": {"charge_before": 0, "captures": "electron", "zero_phonon_line_eV": 3.79, "relaxation_energy_eV": 1.3, "mean_phonon_energy_meV": 58, "huang_rhys_factor": 22.3, "classical_barrier_to_nonradiative_capture_eV": 1.19, "emission_peak_if_radiative_eV": 2.49, "emission_width_at_300_K_eV": 0.72}}, "structure": {"cell": {"a": 5.11, "c": 5.848}, "sites": [["Ba", "1a", 0, 0, 0], ["Ge", "1d", "1/3", "2/3", 0.5], ["Te", "1f", "2/3", "1/3", 0.5], ["O", "6l", 0.0039, 0.3885, 0.6856]], "relaxed_in": "r²SCAN", "starting_structure": "a calculated one, made by putting other elements into a structure from the Materials Project or the Crystallography Open Database and relaxing it with the learned potential PET-OMat"}, "ground_state": {"method": "r²SCAN", "program": "our DFT code", "energy_above_hull_meV_per_atom": 0, "magnetic_order": "none"}, "notes_on_the_results": {"notes": ["Aligned by the mean electrostatic potential, HSE06's valence-band top lies 0.80 eV below r²SCAN's, and its conduction-band bottom 0.33 eV above r²SCAN's, whose gap is 3.89 eV with the supercell's settings. These values leave out spin–orbit coupling, which hardly changes the ground state's gap. Unless it is said below, a deep level stays put while those edges move, so its depth changes by that edge's shift.", "The formation energies and levels are from single points in our DFT code with r²SCAN, at the same k-point, on the structures that VASP relaxed: the perfect cell's and the defect's at charges of +3, +2, +1, 0 and −1, and also as the trapped hole distorts it. The elements' energies are our DFT code's too, as the chemical potentials are. The structures, the spins, the orbitals that decide which states count and the relaxation that follows a capture are VASP's. So are r²SCAN's own gap and band edges above, and the energy by which the perfect crystal traps a carrier, which therefore compares only roughly with the energies here.", "At the level (0/−1) the hole is localised on a single O (one with 1 Ge, 1 K and 1 Te neighbours). Its energy is taken from the orbital that it empties, in the distorted cell with that orbital filled, since r²SCAN would spread it out, and moves with the valence-band top from r²SCAN to HSE06.", "At a charge of −1, it has 6 O at 2.71 Å, where Ba had 6 O at 2.70 Å. At a charge of +2, with one unpaired electron and 84% of the atoms' spin on two O, it has 6 O at 2.60 to 2.96 Å, where Ba had 6 O at 2.70 Å, and one O atom has moved 1.7 Å off its site, and two O have formed a bond of 1.34 Å. At a charge of 0 the defect has the localised hole. 83% of its orbital is on one O. The O's bond to Ge, of 1.90 Å, lengthens by 0.16 Å, its bond to Te, of 1.91 Å, lengthens by 0.13 Å, and its bond to K, of 2.71 Å, lengthens by 0.06 Å.", "At a charge of +1 it or the atoms near it can rearrange, but the best such structure that was found didn't come out stable: it has 6 O at 2.62 to 2.76 Å, where Ba had 6 O at 2.70 Å, and one O atom has moved 1.2 Å off its site, and two O have formed a bond of 1.51 Å.", "At a charge of 0 the defect can capture an electron from the conduction-band bottom, which frees 3.79 eV. The atoms then move, by 2.7 amu^½ Å in mass-weighted distance, and give 1.30 eV to phonons, so the emission peaks at 2.49 eV. Of that relaxation, 0.35 eV is the correction for the cell's size, mostly for the ions' polarisation beyond it. The motion and its forces are only those within the cell. By the forces that set off that motion, the phonons' mean energy is 58 meV, and so the Huang–Rhys factor is 22. That makes the band 0.65 eV wide at half its height in the cold, and 0.72 eV at 300 K. The two states' parabolas cross 1.2 eV up, which is the classical barrier to capture without light. Any error in HSE06's gap passes into these energies. Stiff modes rule the phonons' mean energy, so the Huang–Rhys factor is a lower bound. The electron is taken from its band's edge, though by this method it first traps itself in this crystal, by 0.48 eV, which would lower the zero-phonon line by as much. In our tests in GaN, this method's emission peaks were 0.15 to 0.9 eV too low.", "At a charge of +2, but for the move of the valence-band top to HSE06's, holes are bound hardly more deeply than in the perfect crystal, if at all, and may lie on the host. So that charge isn't counted. The closed shell at a charge of +1 came out unstable beside a stable open one, from whose structure it wasn't started. So a lower form or spin of it may have been missed, and its energy and levels aren't settled. By this method a hole also traps itself in the perfect crystal, by 0.95 eV, so no more than the rest of its depth binds it to the defect. Whether a charge more positive than +1 is stable isn't known, since that turns on an energy that this method can't give.", "These numbers aren't settled, and are only for information. The charges that came out stable are +2, 0 and −1.", "O₂ is taken as no richer than at 1000 K and 1 bar, and all else is at 0 K. With the Fermi level less than 1.87 eV below the conduction-band bottom its energy is below zero, so it would form until it had pushed the Fermi level back.", "Only the nearest neighbours are listed, so longer bonds may be left out. HSE06 often makes so wide a gap too narrow, by a few tenths of an eV or, in the widest, by over 2 eV, so levels may lie further from one edge or both than is given, and one just inside the true gap may be missed. The edges' error also passes into the formation energies of charged states, and of those with a shallow or localised carrier.", "Another form of this crystal is 3 meV per atom lower, so this one may be unstable to a distortion that this supercell can't hold.", "At one or more charges, the potentials at the distant atoms, on which the correction for the supercell's size is aligned, disagree among themselves. So that correction is unusually uncertain there, and the values that it's likeliest to spoil aren't given."]}, "run_times": {"this_property": ["Our DFT code, r²SCAN single point (9 atoms, 81 k-points): 8 s on 4 vCPUs (Intel Xeon).", "Our DFT code, HSE06 single point with band energies (9 atoms, 4×4×4 k-mesh, bands at 1 k-point): 23 s on 16 vCPUs (AMD EPYC).", "Our DFT code, r²SCAN single point with band energies (9 atoms, 180 k-points, bands at 4 k-points): 15 s on 4 vCPUs (AMD EPYC).", "Our DFT code, r²SCAN DFPT Γ-point phonons, permittivity and Born charges with their ground state (9 atoms, 81 k-points, further k-points of its own for the field's response): 20 s on 16 vCPUs (AMD EPYC).", "pydefect, finite-size charge corrections, 22 runs: 2 to 3 s each on 4 vCPUs, summing to 48 s.", "Our DFT code, r²SCAN single point, 7 runs (72 atoms, 1 k-point): from 24 s (charged cell) to 2.7 min (spin-polarised, charged cell) on 4 vCPUs (Intel Xeon), summing to 10 min.", "Our DFT code, r²SCAN single point with band energies (9 atoms, 180 k-points, bands at 18 k-points): 19 s on 4 vCPUs (Intel Xeon).", "Its runs, timed or not, include those on the perfect crystal, and any on an element, but not those behind its hull of competing phases."]}}